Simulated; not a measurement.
{"formula": "Yb2O2(CN2)", "space_group": "P-3m1", "property": "electronic permittivity and Born charges", "method": {"name": "HSE06 perturbation theory, with the ions held, on the structure from r²SCAN, in its magnetic order", "program": "dft", "known_error": "In our tests of HSE06 on 15 magnetic insulators, beside four in which it gave no value or didn't finish, the electronic permittivity was typically 6% from the measured one, and no crystal's mean error was much over 10%, except in two compounds of Eu, whose values were 20 and 51% too high."}, "notes": ["The indices and the reflectance, at normal incidence, hold well below the gap and above the vibrations, and the polarisability is by Clausius and Mossotti's relation. A single permittivity is a mean over directions, and the single index and the reflectance follow from the mean electronic permittivity. The principal indices are listed lowest first, and the birefringence is their spread.", "Tensors have x along a and y in the plane of a and b, and a Born tensor is that of the atom at its site's listed position, with a row for each direction of the field.", "The structure's stability wasn't tested in HSE06.", "The values leave out spin–orbit coupling.", "The remaining notes are on the crystal's structure and ground state.", "r²SCAN binds trivalent Yb too weakly, by about 0.6 eV for each Yb atom beyond its usual error, and divalent YbCl₂ by 0.4, in our tests against measurement. It also puts Yb's filled 4f levels too high, which narrows the gap of a compound of divalent Yb or closes it.", "Beside the open 4f shell of trivalent Ce, Eu or Yb, the gap in r²SCAN usually opens at the 4f levels, and was 4 to 8 times too narrow in our tests on five oxides.", "r²SCAN can choose the wrong magnetic order, or give one to a crystal that really has none."], "caution": "Some of these results are doubtful; see the notes after them.", "values": {"electronic_permittivity": 3.76, "refractive_index": 1.94, "principal_refractive_indices": [1.833, 1.833, 2.134], "birefringence": 0.302, "reflectance_below_the_gap": 0.102, "electronic_polarisability_Å3_per_formula_unit": 10.6, "electronic_permittivity_tensor": [[3.36, 0, 0], [0, 3.36, 0], [0, 0, 4.56]], "born_charges_e": [{"site": "Yb", "mean": 3.77, "tensor": [[3.67, 0, 0], [0, 3.67, 0], [0, 0, 3.96]]}, {"site": "C", "mean": 1.67, "tensor": [[-0.06, 0, 0], [0, -0.06, 0], [0, 0, 5.13]]}, {"site": "O", "mean": -2.51, "tensor": [[-2.44, 0, 0], [0, -2.44, 0], [0, 0, -2.65]]}, {"site": "N", "mean": -2.09, "tensor": [[-1.21, 0, 0], [0, -1.21, 0], [0, 0, -3.86]]}]}, "structure": {"cell": {"a": 3.638, "c": 8.073}, "sites": [["Yb", "2d", "1/3", "2/3", 0.3226], ["C", "1a", 0, 0, 0], ["O", "2d", "1/3", "2/3", 0.6025], ["N", "2c", 0, 0, 0.1519]], "relaxed_in": "r²SCAN", "starting_structure": "a calculated one from the Materials Project"}, "ground_state": {"method": "r²SCAN", "program": "dft", "energy_above_hull_meV_per_atom": 0, "magnetic_order": "ferromagnetic", "kind_of_order_is_decided_in_this_method": false}, "notes_on_the_results": {"notes": ["Where the gap without exact exchange is narrow or closed, as it is here, HSE06's electronic permittivity can be far off.", "The remaining notes are on the crystal's structure and ground state.", "The magnetic order is undecided, since the lowest states are too close to rank with confidence.", "The gap depends on the order: in r²SCAN and on the same k-points, another state, with opposed spins and no net moment, has a gap that is 0.11 eV wider."]}, "run_times": {"this_property": ["HSE06 single point (7 atoms, 108 k-points, spin-polarised): 51 s on 16 vCPUs (AMD EPYC).", "HSE06 DFPT permittivity and Born charges with their ground state (7 atoms, 108 k-points, 144-point k-mesh for the field's response in a reduced basis, 400-point k-mesh for the sum of the electric susceptibility, 32-point k-mesh for the exact exchange in that response, spin-polarised): 50 min on 16 vCPUs (AMD EPYC).", "Together these used 13 vCPU-hours."]}}